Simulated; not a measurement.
{"series": "Ions by the loss of CO from M(allyl)(CO)3, in the gas", "what_changes": "the central atom, M", "about": "These values are gathered from the members' own records, and the series may have further members that aren't given here. A pair of members is compared in the methods that have both. The methods disagree on it if two put it in opposite orders, each by more than any stated margin, and it's otherwise too close to tell if one is within that margin. Signs are counted likewise. A percentage is null where the mean size is within the margin. Agreement between methods doesn't show that they're right.", "quantities": [{"quantity": "the threshold at 0 K of dissociative ionisation, in eV", "methods_and_checks": ["A threshold is the least energy that an electron has to bring for the parts at rest, with no barrier or resonance calculated, and a negative one means that the step gives out energy. Single points in PySCF, in a triple-zeta basis with diffuse functions (quadruple zeta for CCSD(T)), on ωB97X-D3(BJ) structures, with a shared spin–orbit shift and, unless the value is vertical, zero-point energy. A member may never have been made. Each ion has the lowest form that any start reached. Other isomers weren't searched for, and may lie lower. The check that follows covers only the members that are marked as within it. On 16 measured thresholds of dissociative ionisation (of halomethanes, three hydrides and three carbonyls), ωB97M-V is off by a mean of 0.25 eV (2.1%), which passes the limit of 3% that was set beforehand, as do its trends."], "members": [{"member": "e⁻ + Ru(allyl)(CO)3 → Ru(allyl)(CO)2⁺ + CO + 2 e⁻", "note": "ωB97M-V lies 0.31 eV outside the other functionals' range for this value, so the main value is unsure. In smaller compounds of transition metals where it did so, CCSD(T) usually lay towards the others.", "ωB97M-V": 8.22, "PBE0-D3(BJ)": 8.54, "r²SCAN-D4": 8.73, "B2GP-PLYP-D3(BJ)": 8.57}, {"member": "e⁻ + Co(allyl)(CO)3 → Co(allyl)(CO)2⁺ + CO + 2 e⁻", "note": "ωB97M-V lies 0.38 eV outside the other functionals' range for this value, so the main value is unsure. In smaller compounds of transition metals where it did so, CCSD(T) usually lay towards the others. The double hybrid lies 1.06 eV outside the other functionals' range for this value. Either side may be wrong, as where one determinant describes a species badly. Its own record has more doubts.", "ωB97M-V": 7.44, "PBE0-D3(BJ)": 7.83, "r²SCAN-D4": 8.56, "B2GP-PLYP-D3(BJ)": 9.62}, {"member": "e⁻ + Rh(allyl)(CO)3 → Rh(allyl)(CO)2⁺ + CO + 2 e⁻", "note": "ωB97M-V lies 0.37 eV outside the other functionals' range for this value, so the main value is unsure. In smaller compounds of transition metals where it did so, CCSD(T) usually lay towards the others.", "ωB97M-V": 8.0, "PBE0-D3(BJ)": 8.37, "r²SCAN-D4": 8.69, "B2GP-PLYP-D3(BJ)": 8.76}, {"member": "e⁻ + Ir(allyl)(CO)3 → Ir(allyl)(CO)2⁺ + CO + 2 e⁻", "note": "ωB97M-V lies 0.42 eV outside the other functionals' range for this value, so the main value is unsure. In smaller compounds of transition metals where it did so, CCSD(T) usually lay towards the others.", "ωB97M-V": 8.58, "PBE0-D3(BJ)": 9.0, "r²SCAN-D4": 9.2, "B2GP-PLYP-D3(BJ)": 9.17}], "agreement": {"margin": 0.05, "all methods": {"on_each_member's_sign": {"agree": 4, "disagree": 0}, "on_each_pair's_order": {"agree": 2, "disagree": 4}}, "PBE0-D3(BJ) against ωB97M-V": {"on_each_member's_sign": {"agree": 4, "disagree": 0}, "on_each_pair's_order": {"agree": 6, "disagree": 0}, "mean_difference": 0.375, "mean_absolute_difference_as_percent_of_the_mean_size": 4.7, "mean_absolute_difference_in_changes_between_members_as_percent_of_their_mean_size": 8.8}, "r²SCAN-D4 against ωB97M-V": {"on_each_member's_sign": {"agree": 4, "disagree": 0}, "on_each_pair's_order": {"agree": 5, "disagree": 0, "too_close_to_tell": 1}, "mean_difference": 0.735, "mean_absolute_difference_as_percent_of_the_mean_size": 9.1, "mean_absolute_difference_in_changes_between_members_as_percent_of_their_mean_size": 52.2}, "B2GP-PLYP-D3(BJ) against ωB97M-V": {"on_each_member's_sign": {"agree": 4, "disagree": 0}, "on_each_pair's_order": {"agree": 2, "disagree": 4}, "mean_difference": 0.97, "mean_absolute_difference_as_percent_of_the_mean_size": 12.0, "mean_absolute_difference_in_changes_between_members_as_percent_of_their_mean_size": 155.5}}}, {"quantity": "the threshold at 0 K of dissociative attachment, with the electron on what remains, in eV", "methods_and_checks": ["A threshold is the least energy that an electron has to bring for the parts at rest, with no barrier or resonance calculated, and a negative one means that the step gives out energy. Single points in PySCF, in a triple-zeta basis with diffuse functions (quadruple zeta for CCSD(T)), on ωB97X-D3(BJ) structures, with a shared spin–orbit shift and, unless the value is vertical, zero-point energy. A member may never have been made. Each ion has the lowest form that any start reached. Other isomers weren't searched for, and may lie lower. Thresholds of attachment aren't checked against measurements."], "members": [{"member": "e⁻ + Ru(allyl)(CO)3 → Ru(allyl)(CO)2⁻ + CO", "ωB97M-V": -0.54, "PBE0-D3(BJ)": -0.44, "r²SCAN-D4": -0.42, "B2GP-PLYP-D3(BJ)": -0.88}, {"member": "e⁻ + Co(allyl)(CO)3 → Co(allyl)(CO)2⁻ + CO", "note": "The double hybrid lies 1.91 eV outside the other functionals' range for this value. Either side may be wrong, as where one determinant describes a species badly. In the reference determinant of B2GP-PLYP-D3(BJ), Co(allyl)(CO)2⁻ is a mixture of spins (⟨S²⟩ is 1.49, against 0.75 for a pure doublet), which makes B2GP-PLYP-D3(BJ) less sure.", "ωB97M-V": 0.07, "PBE0-D3(BJ)": 0.14, "r²SCAN-D4": 0.29, "B2GP-PLYP-D3(BJ)": 2.2}, {"member": "e⁻ + Rh(allyl)(CO)3 → Rh(allyl)(CO)2⁻ + CO", "ωB97M-V": 0.03, "PBE0-D3(BJ)": 0.05, "r²SCAN-D4": 0.02, "B2GP-PLYP-D3(BJ)": 0.16}, {"member": "e⁻ + Ir(allyl)(CO)3 → Ir(allyl)(CO)2⁻ + CO", "ωB97M-V": 0.2, "PBE0-D3(BJ)": 0.26, "r²SCAN-D4": 0.23, "B2GP-PLYP-D3(BJ)": 0.31}], "agreement": {"margin": 0.05, "all methods": {"on_each_member's_sign": {"agree": 3, "disagree": 0, "too_close_to_tell": 1}, "on_each_pair's_order": {"agree": 4, "disagree": 1, "too_close_to_tell": 1}}, "PBE0-D3(BJ) against ωB97M-V": {"on_each_member's_sign": {"agree": 3, "disagree": 0, "too_close_to_tell": 1}, "on_each_pair's_order": {"agree": 5, "disagree": 0, "too_close_to_tell": 1}, "mean_difference": 0.0625, "mean_absolute_difference_as_percent_of_the_mean_size": 29.8, "mean_absolute_difference_in_changes_between_members_as_percent_of_their_mean_size": 11.1}, "r²SCAN-D4 against ωB97M-V": {"on_each_member's_sign": {"agree": 3, "disagree": 0, "too_close_to_tell": 1}, "on_each_pair's_order": {"agree": 4, "disagree": 1, "too_close_to_tell": 1}, "mean_difference": 0.09, "mean_absolute_difference_as_percent_of_the_mean_size": 45.2, "mean_absolute_difference_in_changes_between_members_as_percent_of_their_mean_size": 34.5}, "B2GP-PLYP-D3(BJ) against ωB97M-V": {"on_each_member's_sign": {"agree": 3, "disagree": 0, "too_close_to_tell": 1}, "on_each_pair's_order": {"agree": 4, "disagree": 1, "too_close_to_tell": 1}, "mean_difference": 0.508, "mean_absolute_difference_as_percent_of_the_mean_size": 322.6, "mean_absolute_difference_in_changes_between_members_as_percent_of_their_mean_size": 328.8}}}]}